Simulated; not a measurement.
{"formula": "SbSeI", "space_group": "Pnma", "property": "relaxed structure and ground state", "method": {"name": "PBE", "program": "dft", "in_general": "The crystal is relaxed with density functional theory in a plane-wave PAW code, using PBE, a GGA functional, with spin. DFT starts from a learned potential's guess (PET-MAD or PET-OMat) where that lies near the starting structure, and from the starting structure too where the guess goes far. A few collinear magnetic orders are tried wherever a moment survives, and the relaxation keeps the starting symmetry unless such an order lowers it. All this is at 0 K, for perfectly ordered crystals, without zero-point energy, spin–orbit coupling, a Hubbard U or long-range dispersion forces.", "caveats": ["Spin–orbit coupling, which is left out, may narrow this gap. In our tests on 207 iodides, pooled over methods from PBE and r²SCAN to hybrids and G₀W₀, it took 0.2 eV off the gap in the median, and up to 0.5."]}, "values": {"volume_Å3_per_atom": 36.13, "density_g_per_cm3": 5.02, "formation_energy_eV_per_atom": -0.325, "band_gap_eV": 1.38, "least_direct_gap_eV": 1.44, "magnetic_order": "none"}, "structure": {"cell": {"a": 9.07, "b": 4.182, "c": 11.431}, "sites": [["Sb", "4c", 0.0962, 0.25, 0.1273], ["Se", "4c", 0.3317, 0.25, 0.4693], ["I", "4c", 0.0396, 0.25, 0.6957]], "relaxed_in": "PBE", "starting_structure": "a measured one from the Crystallography Open Database", "before_relaxation": {"space_group": "Pnma", "cell": {"a": 8.698, "b": 4.127, "c": 10.412}, "sites": [["Sb", "4c", 0.1183, 0.25, 0.1285], ["Se", "4c", 0.3346, 0.25, 0.4518], ["I", "4c", 0.0156, 0.25, 0.6735]]}}, "measured": ["Measured at an unlisted temperature: a = 8.698 Å, b = 4.127 Å and c = 10.412 Å (Ibanez et al., Journal of Solid State Chemistry, 1983; COD 1008204). The relaxed volume is 16.0% larger. In the measured cell, the relaxed fractional coordinates put every atom within 0.32 Å of its measured place."], "notes_on_the_results": {"notes": ["Relaxed SbSeI: space group Pnma, 12 atoms in the primitive cell, 36.13 Å³ per atom, 5.02 g/cm³", "Neighbours: Sb has 3 Se (1 at 2.64 and 2 at 2.84 Å) and 2 I at 3.16 Å. Se has 3 Sb (1 at 2.64 and 2 at 2.84 Å). I has 2 Sb at 3.16 Å (83° apart). The shortest Sb–Sb distance is 3.99 Å.", "The strongest bonds, judged by their lengths, form chains, and the shortest contact between those is Se–I at 3.70 Å.", "Formation energy: −0.325 eV per atom, from rhombohedral Sb (space group R-3m), trigonal Se (space group P3_121) and solid I₂ (space group Cmce).", "Magnetism: no moments survive from a start with parallel spins.", "Band gap (PBE): 1.38 eV, indirect, from a point near k = (0.36, 0.1, 0) to a point near k = (0.3, 0, 0.35). At their nearest, the two edges' k-points lie 0.24 Å⁻¹ apart. The least direct gap is 1.44 eV, at a point near k = (0.25, 0, 0.33). Spin–orbit coupling, which is left out, may narrow this gap. In our tests on 207 iodides, pooled over methods from PBE and r²SCAN to hybrids and G₀W₀, it took 0.2 eV off the gap in the median, and up to 0.5. Here k is in the reciprocal axes of the conventional cell."]}, "run_times": {"this_calculation": ["PBE single point (12 atoms, 36 k-points, spin-polarised): 10 s on 4 vCPUs (AMD EPYC).", "PBE relaxation (12 atoms, 36 k-points, 12 steps): 27 s on 4 vCPUs (AMD EPYC).", "PBE relaxation (12 atoms, 96 k-points, 2 steps): 9 s on 16 vCPUs (AMD EPYC).", "PBE single point with band energies, 4 runs (12 atoms, 24 k-points): from 9 s (bands at 28 k-points) to 19 s (bands at 23 k-points) on 4 vCPUs (AMD EPYC), summing to 51 s.", "Together these used 8.3 vCPU-minutes."]}}